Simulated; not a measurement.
{"formula": "Sc3Pd4Zn4", "space_group": "Immm", "property": "plasma frequency and Fermi velocity", "method": {"name": "r²SCAN", "program": "The DFT code and BoltzTraP2 26.3.1", "known_error": "In our tests on 28 metals, its plasma frequencies missed the measured ones by 13% in the median and were mostly too high, most of all in the magnets Fe and FeSn, at 1.7 and 2.6 times the measured."}, "notes": ["BoltzTraP2 interpolated the bands from 498 irreducible k-points. The sums over the Fermi surface are at 300 K, without spin–orbit coupling. The plasma frequency is Drude's, unscreened. All electrons are taken to have one mean free path λ, which isn't calculated. Correlations that make electrons heavier are left out."], "structure": {"cell": {"a": 3.687, "b": 7.456, "c": 13.749}, "sites": [["Sc", "2a", 0, 0, 0], ["Sc", "4j", 0.5, 0, 0.3783], ["Pd", "4h", 0, 0.1905, 0.5], ["Pd", "4i", 0, 0, 0.2221], ["Zn", "8l", 0, 0.2935, 0.3271]], "relaxed_in": "r²SCAN", "starting_structure": "a calculated one from the Alexandria database"}, "values": {"plasma_frequency_eV": 3.88, "rms_fermi_velocity_1e5_m_per_s": 4.39, "resistivity_times_mean_free_path_1e-16_ohm_m2": 15.6, "lowest_plasma_frequency_eV": 3.65, "highest_plasma_frequency_eV": 4.3, "resistivity_times_mean_free_path_along_best_axis_1e-16_ohm_m2": 12.0, "resistivity_times_mean_free_path_along_worst_axis_1e-16_ohm_m2": 18.5}, "ground_state": {"method": "r²SCAN", "program": "dft", "energy_above_hull_meV_per_atom": 101, "magnetic_order": "none"}, "notes_on_the_results": {"notes": ["The plasma frequency is 4.30 eV along a, 3.67 along b and 3.65 along c, with a root mean square of 3.88. On their own k-mesh, these sums have 0.52 states per eV and atom at the Fermi level.", "The resistivity times λ is 12.0 × 10⁻¹⁶ Ω m² along a, 18.3 along c and 18.5 along b, with a harmonic mean of 15.6."]}, "run_times": {"this_property": ["r²SCAN single point with band energies, 5 runs (11 atoms, 288 k-points): from 12 s (bands at 76 k-points) to 27 s (bands at 320 k-points) on 16 vCPUs (Intel Xeon), summing to 90 s.", "BoltzTraP2, band interpolation and Boltzmann transport, 3 runs (11 atoms, 9 bands): from 6 s (188 irreducible k-points) to 7 s (76 irreducible k-points) on 4 vCPUs (Intel Xeon), summing to 19 s.", "Together these used 25 vCPU-minutes."]}}